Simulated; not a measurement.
{"formula": "Sr6CaMg2", "space_group": "C2/m", "property": "Bader charges", "method": {"name": "r²SCAN, with Bader's analysis of the density", "program": "our DFT code", "known_error": "In our tests on over 100 crystals, our DFT code's and VASP's mean charges of an element differed by 0.01 e in the median, and by about 0.3 e at most, in perchlorates, where our DFT code's match a calculation with all the electrons."}, "notes": ["Sites are numbered by element in the order of the structure's list, and are given only where an element's atoms differ by 0.05 e or more.", "A Bader charge is not an oxidation state: in a salt it's usually smaller, and in an alloy it also counts how the atoms share the space.", "Our own script averages the atoms' charges, and gives any maximum of the density on a bond between two like atoms of a non-metal or metalloid to those atoms.", "Electrons between the atoms, as in an electride, count as an atom's unless the density has a maximum there."], "structure": {"cell": {"a": 15.457, "b": 4.199, "c": 13.421, "beta": 106.37}, "sites": [["Sr", "4i", 0.0352, 0, 0.3312], ["Sr", "4i", 0.3084, 0, 0.396], ["Sr", "4i", 0.3305, 0, 0.1143], ["Ca", "2a", 0, 0, 0], ["Mg", "4i", 0.3464, 0, 0.8218]], "relaxed_in": "r²SCAN", "starting_structure": "a calculated one from the Alexandria database"}, "values": {"mean_charges_e": {"Sr": 0.55, "Ca": 0.72, "Mg": -2.0}, "charges_of_unlike_sites_e": {"Sr1": 0.57, "Sr2": 0.35, "Sr3": 0.72}, "mean_basin_volumes_Å3": {"Sr": 41.7, "Ca": 30.6, "Mg": 68.4}}, "ground_state": {"method": "r²SCAN", "program": "our DFT code", "energy_above_hull_meV_per_atom": 67, "magnetic_order": "none"}, "run_times": {"this_property": ["Our DFT code, r²SCAN single point with Bader charges (9 atoms, 225 k-points): 10 s on 16 vCPUs (AMD EPYC)."]}}